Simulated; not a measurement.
{"formula": "KCaAl2F9", "space_group": "C222_1", "property": "orbital make-up of the electronic states", "method": {"name": "r²SCAN, with Löwdin's projections of the states", "program": "our DFT code", "known_error": "In our tests on 61 crystals, our DFT code and VASP agreed within 0.05 eV on a centre and 1 point on a share nine times in ten, but another choice of orbitals often changes a share by 10 to 60% of itself, and typically moves a centre by 0.1 eV, or by 0.3 for an early metal's d and 0.7 for a metal's p."}, "notes": ["Our DFT code projects the states on free atoms' orbitals, made orthogonal by Löwdin's method, and our own script averages over energy, so counts and shares are approximate.", "A shell's centre is the mean energy of the middle 80% of its filled states, over all its element's atoms, and its marks are the means around their 10% and 90% points. Its count includes its share of the bonds, so a formally empty shell has one too.", "What a shell has below the lowest energy that is counted, as in the 2s bands of N, O and F, is left out, so its count can be short.", "Energies are from the valence-band top, and states are counted down to −12 eV, or −17 for K 3p. A shell may have gaps between its marks, so its centre is a mean and needn't be a level. Weight in a distant band can pull a mark far out, and the centre too.", "The shares of the highest filled and the lowest empty state are means over any states that are degenerate with them. Those within 0.3 eV can differ, since a flatter band nearby can outweigh that state.", "The empty d shell of Ca is projected on for the shares, and not for the counts.", "The d shell of Ca is wide enough to take in part of the neighbours' states, so its weight in the filled states can be too high.", "The remaining notes are on the crystal's structure and ground state.", "The gap of a halide in r²SCAN is typically 25 to 35% too narrow, by our tests."], "caution": "Some of these results are doubtful; see the notes after them.", "values": {"filled_shells": {"K 3p": {"electrons_per_atom": 6.0, "centre_eV": -8.99, "lower_mark_eV": -9.1, "upper_mark_eV": -8.9}, "Al 3p": {"electrons_per_atom": 0.5, "centre_eV": -3.18, "lower_mark_eV": -4.7, "upper_mark_eV": -1.5}, "F 2p": {"electrons_per_atom": 5.7, "centre_eV": -1.58, "lower_mark_eV": -3.7, "upper_mark_eV": -0.3}}, "shares_within_0.3_eV_of_the_valence_band_top_percent": {"F 2p": 99, "the rest": 1}, "shares_within_0.3_eV_of_the_conduction_band_bottom_percent": {"Ca 3d": 5, "F 2p": 2, "Al 3p": 1, "the rest": 93}, "shares_of_the_highest_filled_state_percent": {"F 2p": 99}, "shares_of_the_lowest_empty_state_percent": {"Ca 3d": 4, "the rest": 96}}, "structure": {"cell": {"a": 7.14, "b": 12.266, "c": 22.542}, "sites": [["K", "4b", 0, 0.0104, 0.25], ["K", "8c", 0.0179, 0.0242, 0.9166], ["Ca", "4a", 0.5186, 0, 0], ["Ca", "8c", 0.2445, 0.257, 0.6667], ["Al", "8c", -0.0041, 0.4908, 0.33], ["Al", "8c", 0.2277, 0.2486, 0.4967], ["Al", "8c", 0.2429, 0.2399, 0.3365], ["F", "4b", 0, 0.5189, 0.25], ["F", "8c", 0.0064, 0.4606, 0.0934], ["F", "8c", 0.0228, 0.2704, 0.0117], ["F", "8c", 0.0366, 0.1655, 0.3546], ["F", "8c", 0.0547, 0.1793, 0.8223], ["F", "8c", 0.0921, 0.3552, 0.3177], ["F", "8c", 0.0999, 0.3749, 0.848], ["F", "8c", 0.1842, 0.2202, 0.5731], ["F", "8c", 0.2215, 0.1988, 0.2608], ["F", "8c", 0.2224, 0.4489, 0.6646], ["F", "8c", 0.2156, 0.1066, 0.4802], ["F", "8c", 0.2315, 0.4325, 0.1785], ["F", "8c", 0.2348, 0.2232, 0.9164], ["F", "8c", 0.2494, 0.1087, 0.0097]], "relaxed_in": "r²SCAN", "starting_structure": "a measured one from the Crystallography Open Database"}, "ground_state": {"method": "r²SCAN", "program": "our DFT code", "energy_above_hull_meV_per_atom": 0, "magnetic_order": "none"}, "notes_on_the_results": {"notes": ["The highest energy at which K 3p holds most of the states is −8.85 eV, and the next band begins 3.20 eV above that.", "The rest of the states lies in shells that aren't named, such as most elements' outer s, or in no orbital, as between the atoms. At the conduction-band bottom it is so large that the named shells are a poor description. Most metals' empty p shells aren't projected on, so their neighbours' counts and shares take in part of that weight."]}, "run_times": {"this_property": ["Our DFT code, r²SCAN single point with density of states, 2 runs (78 atoms, 48 k-points, 243-point k-mesh for the density of states): 7.4 to 8.8 min each on 16 vCPUs (AMD EPYC).", "Of these, the runs added for the analysis of the shells (methods run: r²SCAN) used 2.0 vCPU-hours.", "Of these, the runs added for the analysis of the band edges (methods run: r²SCAN) used 2.4 vCPU-hours.", "A calculation may also rest on runs that weren't added for it."]}}